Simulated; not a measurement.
{"film": "amorphous In–Ga–Zn oxide (In:Ga:Zn = 2:1:2)", "defect": "an oxygen vacancy", "method": "Plane-wave PAW DFT in VASP 6.6.1, with the potentials In_d, Ga_d_GW, Zn, O and H, at 450 eV, in a periodic amorphous cell of about 72 metal atoms, made self-consistent at the one k-point (¼, ¼, ¼). Each run begins with a rough one in PBEsol, which in a charged cell gives a BRMIX warning, as it starts from neutral atoms. Every run is a single point at a structure that r²SCAN relaxed in our DFT code, in a cell that a learned potential had quenched. A defect's structure is a minimum from a search about one site. It needn't be the lowest there, nor its charge the stable one. The cell has one defect for about 100 O, and a uniform background cancels any charge. Its O are matched to the perfect film's by the least movement, which also names any vacant site, and a distance from the defect is from the nearest of that site and its H. The O K edge is the absorption of X-rays by one O's 1s electron, in the dipole approximation, as the mean of three polarisations. The cell is made self-consistent, without spin, with a whole 1s electron or half of one taken from that O and from the cell, in the meta-GGA r²SCAN or LAK. With that density held, the empty levels are found at four special k-points. A line's energy is its level, plus the cost in total energy of the whole hole in the same functional, plus one constant for each method, which puts crystalline ZnO's highest peak at 537.6 eV, the median of seven published spectra, which span 1.1 eV. Lines are Gaussians, 1 eV wide at half height, and there are no vibrations or excitations of a second electron. Everything is for 528 to 548 eV. The edge is where the cross-section first reaches 0.25 Mb, the mean energy is weighted by it, and a peak is a maximum that stands out by 3% of the highest. An initial-state shift is the depth of r²SCAN's 1s level with no hole, less the mean in the perfect cell. For that, the levels of the half of the atoms that lie furthest from the defect are aligned with the perfect cell's. The O is the hydroxyl's, or at a vacancy the one within 4 Å whose level the vacancy changes most, up or down. It's compared with the O at the same site of the perfect film. A film's spectrum would be the mean over all its O. In, Ga and Zn count as bonded to O within 2.65, 2.35 and 2.5 Å, and to H within 2.45, 2.2 and 2.25, and H to O within 1.3.", "film's_making": "The film is modelled by 7 cubic, periodic and stoichiometric cells of 161 atoms, with no surface and no hydrogen of their own. A learned potential cooled each from a melt, at 10 K/ps from 1,900 to 700 K, at no pressure. 1 more of this film's cells was dropped for beginning to crystallise. r²SCAN relaxed the cells to zero pressure, though a cube keeps a shear stress of about 1 GPa, and aged them: it put a vacancy (neutral, and +2) or a proton at each O, or a hydride beside each metal atom, relaxed, undid that and relaxed again, and kept any form that was over 0.04 eV lower with no O–O or metal–metal bond. A wider search can still find lower ones. A sputtered or ALD film isn't made so, and its structure may differ.", "known_errors": "At three sites in r²SCAN with a whole hole, a 3×3×3 mesh in place of the four k-points changed the cross-section by 1% on average, and moved the edge and peaks by at most 0.1 eV, though a faint peak can come or go. No larger cell was tried, and no second code has repeated a spectrum.", "lab_check": "Six measured peaks of crystalline β-Ga₂O₃, In₂O₃ and Mg(OH)₂ were compared with our nearest ones. On the scale that we had fixed beforehand, from the highest peaks of ZnO and MgO, r²SCAN's with a whole hole were 1.0 eV off on average, or 30% of the peaks' spacing, which misses our bar of 15%. That matched different peaks of MgO, so after seeing the spectra we set the scale here on ZnO alone. On it the miss is 0.5 eV (15%) with a whole hole in either functional, which is no fresh test. Half a hole does as well on the oxides, but gives no separate first peak in the hydroxide. The heights weren't checked, and we found no measured spectrum of a film like these or of a defect.", "series": "O K edges: oxygen vacancies in amorphous In–Ga–Zn oxide (In:Ga:Zn = 2:1:2)", "cell": {"name": "cell 6, site 117", "atoms_with_no_defect": "In28 Ga14 Zn28 O91", "side_Å": 12.82, "film's_density_g/cm³": 6.03}, "charge": "0", "metals_about_the_vacant_site_in_the_perfect_film": "In2Zn", "atoms_within_4_Å_of_the_defect_or_described_below,_by_their_numbers_in_this_cell,_xyz_in_Å": "the vacant site: 0.00 0.00 0.00; In 7: 0.36 -0.74 -1.47; In 16: -0.91 1.45 0.81; Zn 66: 1.75 0.56 0.80; O 146: -0.35 -1.77 1.98; O 111: 0.71 1.51 2.19; Zn 52: -1.43 -2.50 0.46; O 81: 1.33 1.07 -2.37; O 97: -2.33 0.27 1.86; O 124: -0.45 -2.80 -1.18; O 113: 2.49 -1.17 1.43; O 148: -0.66 2.99 -0.51; O 76: 2.23 -1.94 -1.16; O 103: -1.59 -0.88 -2.62; O 75: 2.96 1.74 -0.17; Ga 41: -1.61 -0.98 3.03; Ga 36: 1.33 -2.48 2.20; In 18: 0.32 2.91 -2.27; O 144: -3.29 -1.80 -0.06; Ga 30: -3.84 -0.30 0.94", "about_this_form": ["In r²SCAN this form's highest filled level lies 0.3 to 0.7 eV under the conduction edge. "], "O": "atom 111", "is": "the most changed O within 4 Å", "neighbours_(and_how_many_O_each_metal_has)": "Ga at 1.83 Å (4 O), Zn at 1.97 Å (3 O), In at 2.13 Å (4 O)", "from_the_defect_Å": 2.75, "in_the_perfect_film": "Ga at 1.81 Å (4 O), Zn at 2.00 Å (4 O), In at 2.11 Å (5 O)", "moved_from_there_Å": 0.06, "initial-state_shift_in_r²SCAN_eV": -0.17, "of_which_the_change_from_the_perfect_film_eV": 0.22, "absorption_in_the_perfect_film": {"cross-section_in_Mb_at_every_0.5_eV_from_528_eV": {"r²SCAN, whole hole": "0.00 0.00 0.00 0.00 0.00 0.02 0.04 0.09 0.20 0.34 0.51 0.75 0.94 1.07 1.04 0.97 1.10 1.17 1.03 0.83 0.71 0.63 0.57 0.51 0.40 0.32 0.28 0.27 0.28 0.27 0.26 0.26 0.30 0.35 0.37 0.33 0.32 0.36 0.39 0.38 0.38", "r²SCAN, half a hole": "0.00 0.00 0.00 0.00 0.01 0.03 0.07 0.13 0.20 0.29 0.42 0.58 0.76 0.92 0.89 0.91 1.13 1.41 1.51 1.29 1.00 0.87 0.86 0.73 0.56 0.44 0.40 0.40 0.37 0.32 0.31 0.33 0.39 0.41 0.38 0.36 0.39 0.42 0.40 0.39 0.41", "LAK, whole hole": "0.00 0.00 0.00 0.00 0.00 0.02 0.05 0.11 0.22 0.38 0.56 0.79 0.96 1.05 1.02 0.99 1.09 1.11 0.97 0.79 0.69 0.59 0.51 0.45 0.36 0.31 0.27 0.26 0.27 0.26 0.25 0.26 0.29 0.34 0.36 0.33 0.32 0.35 0.39 0.37 0.38"}, "peaks_in_eV_(and_Mb)": {"r²SCAN, whole hole": "534.7 (1.09), 536.4 (1.18), 544.9 (0.37)", "r²SCAN, half a hole": "534.6 (0.92), 536.9 (1.52), 544.5 (0.41)", "LAK, whole hole": "534.6 (1.06), 536.3 (1.13), 544.9 (0.36)"}, "edge_eV": {"r²SCAN, whole hole": 532.2, "r²SCAN, half a hole": 532.3, "LAK, whole hole": 532.09}, "mean_energy_eV": {"r²SCAN, whole hole": 538.32, "r²SCAN, half a hole": 538.64, "LAK, whole hole": 538.23}}, "absorption_with_the_defect": {"cross-section_in_Mb_at_every_0.5_eV_from_528_eV": {"r²SCAN, whole hole": "0.00 0.00 0.00 0.00 0.01 0.03 0.08 0.15 0.29 0.48 0.62 0.71 0.84 0.96 0.94 0.95 1.11 1.20 1.02 0.79 0.68 0.62 0.53 0.41 0.33 0.31 0.29 0.29 0.30 0.29 0.28 0.28 0.31 0.35 0.35 0.32 0.31 0.33 0.36 0.36 0.36", "r²SCAN, half a hole": "0.00 0.00 0.00 0.01 0.04 0.07 0.12 0.22 0.37 0.45 0.47 0.55 0.75 0.90 0.89 0.98 1.25 1.46 1.39 1.15 1.00 0.89 0.71 0.54 0.45 0.41 0.39 0.40 0.38 0.34 0.33 0.36 0.40 0.40 0.37 0.34 0.36 0.38 0.38 0.38 0.38", "LAK, whole hole": "0.00 0.00 0.00 0.00 0.01 0.04 0.09 0.16 0.30 0.51 0.67 0.76 0.88 0.95 0.91 0.94 1.08 1.15 0.97 0.76 0.65 0.57 0.47 0.37 0.30 0.29 0.27 0.27 0.29 0.28 0.27 0.27 0.31 0.35 0.35 0.31 0.30 0.33 0.35 0.35 0.35"}, "peaks_in_eV_(and_Mb)": {"r²SCAN, whole hole": "534.6 (0.96), 536.4 (1.20), 544.7 (0.36)", "r²SCAN, half a hole": "536.6 (1.48), 544.3 (0.41)", "LAK, whole hole": "534.5 (0.95), 536.4 (1.15), 544.7 (0.36)"}, "edge_eV": {"r²SCAN, whole hole": 531.88, "r²SCAN, half a hole": 531.6, "LAK, whole hole": 531.85}, "mean_energy_eV": {"r²SCAN, whole hole": 538.19, "r²SCAN, half a hole": 538.39, "LAK, whole hole": 538.09}}, "change_from_the_perfect_film_eV": {"edge": {"r²SCAN, whole hole": -0.31, "r²SCAN, half a hole": -0.7, "LAK, whole hole": -0.24}, "mean energy": {"r²SCAN, whole hole": -0.13, "r²SCAN, half a hole": -0.26, "LAK, whole hole": -0.13}}, "run_times": ["r²SCAN ground state, with core levels and field gradients, in VASP, 2 runs (160 to 161 atoms): 481 to 507 s each on 16 vCPUs (AMD EPYC, Intel Xeon).", "r²SCAN single point with a core hole, and its absorption at that density, in VASP, 2 runs (160 to 161 atoms): 1,392 to 1,421 s each on 16 vCPUs (AMD EPYC).", "r²SCAN single point with half a core hole, and its absorption at that density, in VASP, 2 runs (160 to 161 atoms): 1,859 to 1,959 s each on 16 vCPUs (AMD EPYC, Intel Xeon).", "LAK single point with a core hole, and its absorption at that density, in VASP, 2 runs (160 to 161 atoms): 2,793 to 3,249 s each on 16 vCPUs (AMD EPYC).", "LAK ground state, with core levels and field gradients, in VASP, 2 runs (160 to 161 atoms): 588 to 859 s each on 16 vCPUs (Intel Xeon)."]}